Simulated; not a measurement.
{"formula": "Pd13Cu2", "space_group": "P-1", "property": "relaxed structure and formation energy", "method": {"name": "r²SCAN", "program": "dft", "known_error": "On alloys and other crystals with few anions or none in our tests, it missed measured formation enthalpies by 0.05 eV per atom and volumes by 1.5% on average. Its competing phases and elements may have used any of our builds. Put on one zero, their energies agreed within 0.13 meV per atom in nine of ten, but about one magnetic run in fifty ended in another state."}, "notes": ["A learned potential took the relaxation's first steps, and DFT finished it. No distortion of lower symmetry was looked for, except any that an order of spins or orbitals brings, so the crystal may be unstable against one.", "The hull is built from a list of measured and predicted phases of these elements, in the same method. Most of those were relaxed by a learned potential and then loosely by DFT, which in a few left the potential's cell as it was.", "In our tests the cohesive energies of 22 transition metals missed by 0.4 eV per atom on average, and a compound carries its elements' errors in proportion.", "The states at the Fermi level are averaged over about 0.1 eV.", "A label such as Pd1 counts that element's sites, in the structure's order.", "The formation energy is relative to fcc Pd (ferromagnetic in r²SCAN, unlike the real metal; the moments lower that metal by about 10 meV per Pd atom) and fcc Cu.", "Our list of phases has no other structure of this formula, so none was compared."], "caution": "Some of these results are doubtful; see the notes after them.", "values": {"formation_energy_eV_per_atom": -0.023, "energy_above_hull_meV_per_atom": 10, "cohesive_energy_eV_per_atom": 4.1, "band_gap_eV": 0.0, "states_at_fermi_level_per_eV_per_atom": 1.21, "unenhanced_sommerfeld_coefficient_mJ_per_K2_per_mol_of_atoms": 2.86, "density_g_per_cm3": 11.49, "volume_Å3_per_atom": 14.55, "magnetic_order": "ferromagnetic", "kind_of_order_is_decided_in_this_method": true, "net_moment_μB_per_formula_unit": 4.29, "dimensions_of_bonding": 3, "is_polar": false, "nearest_neighbours_Å": {"Pd–Cu": 2.68, "Pd–Pd": 2.69}, "neighbours": {"Pd1, Pd4 and Pd7": "10 Pd at 2.69 to 2.79 Å and 2 Cu at 2.72 to 2.75 Å [cuboctahedron]", "Pd2": "2 Cu at 2.68 Å and 10 Pd at 2.70 to 2.81 Å [cuboctahedron]", "Pd3": "11 Pd at 2.72 to 2.81 Å and 1 Cu at 2.73 Å [cuboctahedron]", "Pd5": "12 Pd at 2.74 to 2.79 Å [cuboctahedron]", "Pd6": "3 Cu (2 at 2.69 and 1 at 2.76 Å) and 9 Pd at 2.69 to 2.79 Å [cuboctahedron]", "Cu": "11 Pd at 2.68 to 2.76 Å and 1 Cu at 2.74 Å [cuboctahedron]"}, "lowest_mixture_of_other_formulas": [{"formula": "Pd", "share_of_atoms": 0.733}, {"formula": "PdCu", "space_group": "Pm-3m", "share_of_atoms": 0.267, "formation_energy_eV_per_atom": -0.124, "structure_is_from": "the Materials Project"}], "energy_above_that_mixture_meV_per_atom": 10}, "structure": {"cell": {"a": 4.747, "b": 6.714, "c": 7.259, "alpha": 71.66, "beta": 84.02, "gamma": 90.01}, "sites": [["Pd", "1a", 0, 0, 0], ["Pd", "2i", 0.1326, 0.2593, 0.2083], ["Pd", "2i", 0.1987, 0.3979, 0.7987], ["Pd", "2i", 0.2633, 0.5318, 0.4017], ["Pd", "2i", 0.3345, 0.6672, 0.9987], ["Pd", "2i", 0.3924, 0.8047, 0.5962], ["Pd", "2i", 0.4669, 0.9317, 0.2032], ["Cu", "2i", 0.0678, 0.1328, 0.5994]], "relaxed_in": "r²SCAN", "before_relaxation": {"source": "a calculated one from the Alexandria database", "space_group": "P-1", "cell": {"a": 4.814, "b": 6.783, "c": 7.322, "alpha": 71.91, "beta": 83.85, "gamma": 89.84}, "sites": [["Pd", "1a", 0, 0, 0], ["Pd", "2i", 0.1323, 0.2594, 0.2078], ["Pd", "2i", 0.1989, 0.398, 0.7987], ["Pd", "2i", 0.2632, 0.5318, 0.4009], ["Pd", "2i", 0.3345, 0.6672, 0.9985], ["Pd", "2i", 0.3926, 0.8041, 0.5959], ["Pd", "2i", 0.4669, 0.932, 0.2029], ["Cu", "2i", 0.068, 0.1329, 0.5995]]}}, "notes_on_the_results": {"notes": ["The relaxed crystal is itself among the listed phases, one from Alexandria.", "DFT often gives a metal weak moments that the real one lacks, so this one's may not be real."]}, "run_times": {"relaxation_and_ground_state": ["The learned potential PET-MAD, first guess at the structure, which DFT may not use (15 atoms): 15 s on 4 vCPUs (AMD EPYC).", "r²SCAN single point, 2 runs (15 atoms): 65 s (48 k-points, spin-polarised) and 72 s (432 k-points) on 4 vCPUs (Intel Xeon).", "r²SCAN single point, 11 runs (15 atoms): from 8 s (210 k-points, light settings) to 69 s (432 k-points, spin-polarised) on 16 vCPUs, summing to 5.6 min.", "r²SCAN relaxation, 2 runs (15 atoms): 64 s (432 k-points, 5 steps) and 90 s (200 k-points, spin-polarised, 4 steps) on 16 vCPUs.", "r²SCAN single point with band energies, 2 runs (15 atoms, 432 k-points, spin-polarised): 1.7 min (bands at 276 k-points) and 2.0 min (bands at 277 k-points) on 16 vCPUs.", "Together these used 3.3 vCPU-hours."]}}